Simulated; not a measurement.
{"formula": "NaClO4·2H2O", "space_group": "P-1", "property": "one free layer's structure and bands, and the energy to peel it off the crystal", "method": {"name": "r²SCAN+rVV10, with HSE06 for the gap that is marked so", "program": "dft", "known_error": "In our tests its exfoliation energies lay within the wide scatter of measurements for three crystals and 35% under the one measurement for a fourth, the gaps of 11 monolayers were on average a fifth narrower than tunnelling spectra give on a substrate (which itself narrows them), and the ionisation energies of three dichalcogenides were within 0.15 eV of the usual values on a substrate, so that with the narrow gaps their affinities came out 0.4 to 0.6 eV too large, while wide-gap BN's ionisation energy was 1.5 eV too small. Those tests were all without HSE06."}, "notes": ["The layers touch through hydrogen atoms and may be held by hydrogen bonds, which hold none of the crystals in our tests.", "Here k is in the reciprocal vectors of the layer's cell.", "The layer's values leave out spin–orbit coupling.", "The shortest contact between the crystal's layers is H–O.", "The layer was relaxed with about 14 Å of vacuum between its images, keeping its symmetry, and wasn't tested for distortions or unstable vibrations. Its cell is converged to about 0.3% by its stress, with any steps made between relaxations in fixed cells.", "The space group and the ground state are the bulk crystal's, as are the sizes of the errors in the later notes, though their warnings about the method hold for the layer too.", "The remaining notes are on the crystal's structure and ground state.", "The gap in r²SCAN+rVV10 is typically 20 to 30% too narrow, by our tests."], "caution": "Some of these results are doubtful; see the notes after them.", "structure": {"free_layer": {"layer_group_in_its_standard_setting": "p-1", "cell": {"a": 5.939, "b": 6.699, "gamma": 109.01}, "columns": ["element", "x", "y", "height_Å"], "atoms": [["Na", 0.2091, 0.8905, -0.373], ["Na", 0.7909, 0.1095, 0.373], ["H", 0.6141, 0.0447, -2.18], ["H", 0.5613, 0.8047, -1.923], ["H", 0.0837, 0.2297, -1.908], ["H", 0.2486, 0.3316, -0.751], ["H", 0.7514, 0.6684, 0.751], ["H", 0.9163, 0.7703, 1.908], ["H", 0.4387, 0.1953, 1.923], ["H", 0.3859, 0.9553, 2.18], ["Cl", 0.7514, 0.4859, -1.946], ["Cl", 0.2486, 0.5141, 1.946], ["O", 0.7895, 0.3226, -2.776], ["O", 0.549, 0.539, -2.441], ["O", 0.9615, 0.6704, -1.966], ["O", 0.5627, 0.936, -1.501], ["O", 0.1342, 0.199, -1.036], ["O", 0.702, 0.408, -0.577], ["O", 0.298, 0.592, 0.577], ["O", 0.8658, 0.801, 1.036], ["O", 0.4373, 0.064, 1.501], ["O", 0.0385, 0.3296, 1.966], ["O", 0.451, 0.461, 2.441], ["O", 0.2105, 0.6774, 2.776]], "relaxed_in": "r²SCAN+rVV10"}, "bulk_crystal": {"cell": {"a": 6.012, "b": 6.895, "c": 7.399, "alpha": 63.9, "beta": 84.4, "gamma": 68.81}, "sites": [["Na", "2i", 0.2067, 0.1092, 0.0121], ["H", "2i", 0.1463, 0.6947, 0.3107], ["H", "2i", 0.2711, 0.6107, 0.1544], ["H", "2i", 0.4523, 0.1743, 0.6405], ["H", "2i", 0.4478, 0.929, 0.7257], ["Cl", "2i", 0.2218, 0.6451, 0.7242], ["O", "2i", 0.0303, 0.8432, 0.7263], ["O", "2i", 0.1612, 0.7465, 0.1664], ["O", "2i", 0.1542, 0.5675, 0.5929], ["O", "2i", 0.2816, 0.4581, 0.9269], ["O", "2i", 0.4335, 0.7068, 0.6528], ["O", "2i", 0.4529, 0.0439, 0.7661]], "relaxed_in": "r²SCAN+rVV10", "starting_structure": "a calculated one from the Materials Project"}}, "values": {"exfoliation_energy_meV_per_Å2": 18.1, "exfoliation_energy_meV_per_atom": 29, "exfoliation_energy_without_relaxing_the_layer_meV_per_Å2": 24.2, "layer_band_gap_eV": 6.48, "layer_gap_is_direct": null, "layer_least_direct_gap_eV": 6.52, "layer_least_direct_gap_at": "Γ", "layer_band_gap_hse06_eV": 7.58, "layer_ionisation_energy_eV": 8.16, "layer_electron_affinity_eV": 1.67, "layer_magnetic_order": "none", "layer_thickness_between_outermost_nuclei_Å": 5.55, "layer_strain_when_freed_percent": {"least": -3.5, "greatest": 0.9}, "layer_spacing_in_the_crystal_Å": 6.63, "shortest_contact_between_layers_Å": 1.87}, "ground_state": {"method": "r²SCAN+rVV10", "program": "dft", "energy_above_hull_meV_per_atom": 32, "magnetic_order": "none"}, "notes_on_the_results": {"notes": ["The layer changes its shape when it's freed, with atoms moving by up to 0.7 Å.", "The layer's gap comes out indirect, with its valence top at a point near k = (0.28, −0.44) and its conduction bottom at Γ, but by under 0.1 eV, too little for the method to settle.", "In HSE06, by the DFT code, at the same positions and without spin–orbit coupling, the layer's gap is 7.58 eV, direct or nearly so. The crystal's gap in HSE06 is 7.58 eV."]}, "run_times": {"this_property": ["r²SCAN+rVV10 single point, 15 runs (24 atoms): from 6 s to 9 s (both of those: 4×4×4 k-mesh) on 16 vCPUs (AMD EPYC), summing to 1.9 min.", "r²SCAN+rVV10 relaxation in a fixed cell, 10 runs (24 atoms): from 12 s (16 k-points, cell with vacuum, 7 steps) to 21 s (16 k-points, cell with vacuum, 9 steps) on 16 vCPUs, summing to 2.5 min.", "r²SCAN+rVV10 single point with band energies, 2 runs (24 atoms, 16 k-points, cell with vacuum): 17 s (bands at 42 k-points) and 19 s (bands at 68 k-points) on 16 vCPUs (AMD EPYC).", "HSE06 single point with band energies (24 atoms, 12 k-points, bands at 2 k-points, cell with vacuum): 18 s on 32 vCPUs (AMD EPYC).", "HSE06 single point with band energies (24 atoms, 3×3×3 k-mesh, bands at 1 k-point): 19 s on 16 vCPUs (AMD EPYC).", "Together these used 94 vCPU-minutes."]}}